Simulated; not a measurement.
{"formula": "Cu6Au2Al", "space_group": "C2/m", "property": "plasma frequency and Fermi velocity", "method": {"name": "r²SCAN", "program": "The DFT code and BoltzTraP2 26.3.1", "known_error": "In our tests on 28 metals, its plasma frequencies missed the measured ones by 13% in the median and were mostly too high, most of all in the magnets Fe and FeSn, at 1.7 and 2.6 times the measured."}, "notes": ["BoltzTraP2 interpolated the bands from 3830 irreducible k-points. The sums over the Fermi surface are at 300 K, without spin–orbit coupling. The plasma frequency is Drude's, unscreened. All electrons are taken to have one mean free path λ, which isn't calculated. Correlations that make electrons heavier are left out."], "structure": {"cell": {"a": 5.879, "b": 12.037, "c": 3.589, "beta": 106.87}, "sites": [["Cu", "4i", 0.3428, 0, 0.1723], ["Cu", "8j", 0.1573, 0.3489, 0.3341], ["Au", "4g", 0, 0.1618, 0], ["Al", "2c", 0, 0, 0.5]], "relaxed_in": "r²SCAN", "starting_structure": "a calculated one from the Alexandria database"}, "values": {"plasma_frequency_eV": 7.14, "rms_fermi_velocity_1e5_m_per_s": 9.96, "resistivity_times_mean_free_path_1e-16_ohm_m2": 10.0, "lowest_plasma_frequency_eV": 6.58, "highest_plasma_frequency_eV": 7.52, "resistivity_times_mean_free_path_along_best_axis_1e-16_ohm_m2": 8.82, "resistivity_times_mean_free_path_along_worst_axis_1e-16_ohm_m2": 11.7}, "ground_state": {"method": "r²SCAN", "program": "dft", "energy_above_hull_meV_per_atom": 75, "magnetic_order": "none"}, "notes_on_the_results": {"notes": ["The plasma frequency is 7.52 eV at 22° from [101], 7.28 along b and 6.58 at 6° from [10−1], with a root mean square of 7.14. On their own k-mesh, these sums have 0.27 states per eV and atom at the Fermi level.", "The resistivity times λ is 8.82 × 10⁻¹⁶ Ω m² at 24° from [101], 9.92 along b and 11.7 at 5° from [10−1], with a harmonic mean of 10.0."]}, "run_times": {"this_property": ["r²SCAN single point with band energies, 12 runs (9 atoms, 384 k-points): from 10 s (bands at 320 k-points) to 55 s (bands at 766 k-points) on 16 vCPUs, summing to 4.5 min.", "BoltzTraP2, band interpolation and Boltzmann transport, 3 runs (9 atoms, 6 bands): from 11 s (193 irreducible k-points) to 19 s (1,420 irreducible k-points) on 4 vCPUs (AMD EPYC), summing to 42 s.", "BoltzTraP2, band interpolation and Boltzmann transport (9 atoms, 6 bands, 3,830 irreducible k-points): 35 s on 32 vCPUs (AMD EPYC).", "Together these used 93 vCPU-minutes."]}}